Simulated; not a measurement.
{"formula": "La8Sb5Te", "space_group": "I-4", "property": "Bader charges", "method": {"name": "r²SCAN+rVV10, with Bader's analysis of the density", "program": "our DFT code", "known_error": "In our tests on over 100 crystals, our DFT code's and VASP's mean charges of an element differed by 0.01 e in the median, and by about 0.3 e at most, in perchlorates, where our DFT code's match a calculation with all the electrons."}, "notes": ["A Bader charge is not an oxidation state: in a salt it's usually smaller, and in an alloy it also counts how the atoms share the space.", "Our own script averages the atoms' charges, and gives any maximum of the density on a bond between two like atoms of a non-metal or metalloid to those atoms.", "Electrons between the atoms, as in an electride, count as an atom's unless the density has a maximum there.", "The values leave out spin–orbit coupling."], "caution": "The crystal's structure or ground state is in some doubt; see the notes after the results.", "structure": {"cell": {"a": 9.651, "c": 9.672}, "sites": [["La", "8g", 0.0718, 0.1774, 0.3037], ["La", "8g", 0.0722, 0.3194, 0.9437], ["Sb", "2a", 0, 0, 0], ["Sb", "8g", 0.1251, 0.2499, 0.6239], ["Te", "2c", 0, 0.5, 0.25]], "relaxed_in": "r²SCAN+rVV10", "starting_structure": "a calculated one from the Alexandria database"}, "values": {"mean_charges_e": {"La": 1.29, "Sb": -1.77, "Te": -1.5}, "mean_basin_volumes_Å3": {"La": 25.7, "Sb": 41.0, "Te": 40.0}}, "ground_state": {"method": "r²SCAN+rVV10", "program": "our DFT code", "energy_above_hull_meV_per_atom": 29, "magnetic_order": "ferromagnetic", "kind_of_order_is_decided_in_this_method": false}, "notes_on_the_results": {"notes": ["The remaining notes are on the crystal's structure and ground state.", "The magnetic order is undecided, since the lowest states are too close to rank with confidence. DFT often gives a metal weak moments that the real one lacks, so this one's may not be real."]}, "run_times": {"this_property": ["Our DFT code, r²SCAN+rVV10 single point with Bader charges (14 atoms, 192 k-points, spin-polarised): 2.2 min on 16 vCPUs (Intel Xeon)."]}}